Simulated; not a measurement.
{"formula": "Eu2PdAuIn4", "space_group": "Amm2", "property": "orbital make-up of the electronic states", "method": {"name": "r²SCAN, with Löwdin's projections of the states", "program": "our DFT code", "known_error": "In our tests on 61 crystals, our DFT code and VASP agreed within 0.05 eV on a centre and 1 point on a share nine times in ten, but another choice of orbitals often changes a share by 10 to 60% of itself, and typically moves a centre by 0.1 eV, or by 0.3 for an early metal's d and 0.7 for a metal's p."}, "notes": ["Our DFT code projects the states on free atoms' orbitals, made orthogonal by Löwdin's method, and our own script averages over energy, so counts and shares are approximate.", "A shell's centre is the mean energy of the middle 80% of its filled states, over all its element's atoms, and its marks are the means around their 10% and 90% points. Its count includes its share of the bonds, so a formally empty shell has one too.", "Energies are from the Fermi level, and states are counted down to −12 eV, or −17 for Eu 5d, In 5s and In 5p. A shell may have gaps between its marks, so its centre is a mean and needn't be a level. Weight in a distant band can pull a mark far out, and the centre too.", "Densities of states are of both spins, and are converged to about 5%, except beside narrow peaks and in dips. Those at the Fermi level are averaged over about 0.1 eV, so beside a steep edge they take in its tail.", "The rest of the states lies in shells that aren't named, such as most elements' outer s, or in no orbital, as between the atoms. Most metals' empty p shells aren't projected on, so their neighbours' counts and shares take in part of that weight.", "The d shell of Eu is wide enough to take in part of the neighbours' states, so its weight in the filled states and at the Fermi level can be too high.", "These states are calculated without spin–orbit coupling, which would split Au 5d, Eu 4f and In 5p.", "The remaining notes are on the crystal's structure and ground state.", "r²SCAN puts Eu's filled 4f levels too high, which narrows the gap of a compound of divalent Eu or closes it, and its volume can be 5% too small.", "r²SCAN can choose the wrong magnetic order in a metal."], "caution": "The crystal's structure or ground state is in some doubt; see the notes after the results.", "structure": {"cell": {"a": 7.71, "b": 4.595, "c": 10.894}, "sites": [["Eu", "2a", 0, 0, 0], ["Eu", "2b", 0.5, 0, 0.1396], ["Pd", "2a", 0, 0, 0.2817], ["Au", "2b", 0.5, 0, 0.853], ["In", "4c", 0.1938, 0, 0.7097], ["In", "4c", 0.2982, 0, 0.4263]], "relaxed_in": "r²SCAN", "starting_structure": "a calculated one from the Open Quantum Materials Database"}, "values": {"filled_shells": {"Eu 5d": {"electrons_per_atom": 1.6, "centre_eV": -2.95, "lower_mark_eV": -6.8, "upper_mark_eV": -0.3}, "Eu 4f": {"electrons_per_atom": 6.9, "centre_eV": -0.31, "lower_mark_eV": -0.4, "upper_mark_eV": -0.2}, "Pd 4d": {"electrons_per_atom": 9.3, "centre_eV": -3.18, "lower_mark_eV": -4.1, "upper_mark_eV": -2.2}, "Au 5d": {"electrons_per_atom": 9.5, "centre_eV": -5.1, "lower_mark_eV": -6.0, "upper_mark_eV": -4.0}, "In 5s": {"electrons_per_atom": 1.1, "centre_eV": -5.75, "lower_mark_eV": -8.1, "upper_mark_eV": -1.8}, "In 5p": {"electrons_per_atom": 2.1, "centre_eV": -2.7, "lower_mark_eV": -6.5, "upper_mark_eV": -0.5}}, "states_at_the_fermi_level_per_eV_per_atom": 0.62, "mean_states_per_eV_per_atom_in_ranges_from_the_fermi_level": {"−1.5 to 0 eV": 1.6, "−0.3 to 0 eV": 3.02, "0 to 0.3 eV": 0.45, "0 to 1.5 eV": 0.4}, "shares_at_the_fermi_level_percent": {"Eu 4f": 34, "In 5p": 32, "Eu 5d": 20, "In 5s": 5, "Pd 4d": 3, "Au 5d": 1, "the rest": 5}, "states_at_the_fermi_level_per_eV_per_atom_of_its_element": {"Eu 5d": 0.51, "Eu 4f": 0.83, "Pd 4d": 0.14, "Au 5d": 0.066, "In 5s": 0.057, "In 5p": 0.4}}, "ground_state": {"method": "r²SCAN", "program": "our DFT code", "energy_above_hull_meV_per_atom": 3, "magnetic_order": "ferromagnetic"}, "notes_on_the_results": {"notes": ["Within 1.5 eV of the Fermi level the density of states, per eV and atom and averaged over about 0.1 eV, is highest (7.67) at −0.30 eV. It stays above half of that from −0.42 to −0.18 eV. Within 1.5 eV of the Fermi level it is lowest (0.34) at +0.80 eV.", "The remaining notes are on the crystal's structure and ground state.", "Spin–orbit coupling takes the ground state's density of states at the Fermi level from 0.62 to 0.84 per eV per atom. So large a change may come from a sharp peak, and is then unreliable."]}, "run_times": {"this_property": ["Our DFT code, r²SCAN single point with density of states (8 atoms, 405 k-points, 2,304-point k-mesh for the density of states, spin-polarised): 86 s on 16 vCPUs (AMD EPYC)."]}}